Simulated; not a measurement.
{"formula": "KGaGe2F8", "space_group": "P-1", "property": "effective masses", "method": {"name": "r²SCAN+rVV10 without spin–orbit coupling or phonons, as the bare bands' conductivity masses, averaged over each edge's carriers at 300 K", "program": "The DFT code and BoltzTraP2 26.3.1", "known_error": "In our tests against HSE06 with spin–orbit coupling, r²SCAN's mean masses were 8% off for the electrons of 12 semiconductors and 13% off for the holes of nine, which were mostly too light."}, "notes": ["A carrier's mass is the harmonic mean over directions.", "The distance to the next band is the least at one k-point, among the states within 0.1 eV of the edge.", "Coordinates of k are in the reciprocal axes of the conventional cell.", "The remaining notes are on the crystal's structure and ground state.", "The gap of a halide in r²SCAN+rVV10 is typically 25 to 35% too narrow, by our tests."], "caution": "The crystal's structure or ground state is in some doubt; see the notes after the results.", "structure": {"cell": {"a": 5.157, "b": 5.045, "c": 7.012, "alpha": 96.06, "beta": 100.1, "gamma": 93.16}, "sites": [["K", "1a", 0, 0, 0], ["Ga", "1b", 0, 0, 0.5], ["Ge", "2i", 0.469, 0.5456, 0.2763], ["F", "2i", 0.0512, 0.2745, 0.3601], ["F", "2i", 0.2643, 0.8233, 0.3776], ["F", "2i", 0.2726, 0.1532, 0.723], ["F", "2i", 0.2841, 0.5963, 0.0387]], "relaxed_in": "r²SCAN+rVV10", "starting_structure": "a calculated one from the Alexandria database"}, "values": {"electron_mass_mₑ": 0.8, "electron_masses_by_direction_mₑ": {"at 23° from [10−1]": 0.65, "at 11° from b": 0.79, "at 14° from [101]": 1.1}, "electron_density_of_states_mass_mₑ": 0.8, "effective_density_of_conduction_states_at_300_K_per_cm3": 1.8e+19, "conduction_bottom_at": "zone-boundary point k = (0.5, 0, 0)", "distance_to_the_next_conduction_band_eV": 0.27, "hole_mass_mₑ": 2.5, "hole_masses_by_direction_mₑ": {"at 7° from c": 1.0, "at 21° from the normal to the bc plane": 5.4, "at 20° from b": 16}, "hole_density_of_states_mass_mₑ": 6.2, "effective_density_of_valence_states_at_300_K_per_cm3": 3.9e+20, "valence_top_at": "zone-boundary point k = (0.5, 0, 0)", "distance_to_the_next_valence_band_eV": 0.85}, "ground_state": {"method": "r²SCAN+rVV10", "program": "dft", "energy_above_hull_meV_per_atom": 78, "magnetic_order": "none"}, "notes_on_the_results": {"notes": ["The remaining notes are on the crystal's structure and ground state.", "The crystal's relaxation moved far from the starting structure.", "The crystal's strongest bonds, judged by their lengths, formed layers before its relaxation, and now form a three-dimensional network."]}, "run_times": {"this_property": ["r²SCAN+rVV10 single point with band energies, 5 runs (12 atoms, 60 k-points): from 6 s (bands at 146 k-points) to 15 s (bands at 283 k-points) on 16 vCPUs, summing to 47 s.", "BoltzTraP2, band interpolation and Boltzmann transport (12 atoms, 3 bands, 664 irreducible k-points): 7 s on 4 vCPUs (AMD EPYC).", "Together these used 13 vCPU-minutes."]}}